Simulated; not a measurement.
{"formula": "NpAu2Si2", "space_group": "I4/mmm", "property": "Mössbauer parameters", "of": {"nucleus": "237Np"}, "method": {"name": "r²SCAN", "program": "dft", "known_error": "In our tests its isomer shifts missed 6 measured ones by 6 mm/s on average, of a range of 92."}, "notes": ["The parameters are for atoms at rest. They are calculated with harder PAW data than usual. Velocities are for the γ ray of 59.54 keV.", "The isomer shift is against NpAl₂, from the density at the nucleus by a straight line that is fitted to the measured shifts of 6 sites. So few sites, of which only one is in a metal, make the known error itself unsure. The one of Np(VI) was missed by 16 mm/s when it was left out of the fit. We haven't compared this nucleus's calculated couplings with measured ones.", "Spin–orbit coupling is left out, which can move the gradients at and beside Np and Au. In our tests it moved some heavy elements' by next to nothing, and Bi's in Bi₂Se₃ by over half.", "The remaining notes are on the crystal's structure and ground state.", "A partly filled 5f shell has several states in r²SCAN, and a calculation can end in one that is up to 0.1 eV per atom above the lowest, with another gap and another ranking of the magnetic orders. In our tests, r²SCAN's volumes for metals with moments on uranium, plutonium or americium ran from 6% too small to 15% too large.", "The ground state's moments on neptunium are the spins alone, without the orbital moments that spin–orbit coupling brings. The real moments on neptunium, and their order, may be quite different, and in many such metals they vanish.", "DFT can miss strong correlation in the 5f bands of neptunium, so the real states at the Fermi level may be quite different.", "r²SCAN can give a metal moments that are too large, or that the real one lacks, and can choose the wrong order."], "caution": "Some of these results are doubtful; see the notes after them.", "structure": {"cell": {"a": 4.276, "c": 10.286}, "sites": [["Np", "2a", 0, 0, 0], ["Au", "4d", 0, 0.5, 0.25], ["Si", "4e", 0, 0, 0.3877]], "relaxed_in": "r²SCAN", "starting_structure": "a measured one from the Crystallography Open Database"}, "values": {"sites": {"Np": {"isomer_shift_mm_per_s": 27, "quadrupole_coupling_mm_per_s": null}}}, "ground_state": {"method": "r²SCAN", "program": "dft", "energy_above_hull_meV_per_atom": 0, "magnetic_order": "antiferromagnetic"}, "notes_on_the_results": {"notes": ["At Np the quadrupole coupling comes out as 3.12 mm/s in size. That isn't given as a value, since a coarser mesh of k-points changes it by 2.56 mm/s.", "No quadrupole coupling is given as a value, since the f shell may be partly filled, and this calculation can't be relied on for which of its orbitals are filled.", "No hyperfine field is given, since at Np it usually comes mostly from the 5f electrons' orbital moment, which needs spin–orbit coupling.", "The remaining notes are on the crystal's structure and ground state.", "In its magnetic order, a distortion shifts atoms by up to 0.02 Å, which is averaged out in the structure that is given."]}, "run_times": {"this_property": ["r²SCAN single point with electric field gradients (10 atoms, 2,304 k-points, spin-polarised, 800 eV cutoff): 34 min on 16 vCPUs (AMD EPYC).", "r²SCAN single point with electric field gradients (10 atoms, 1,080 k-points, spin-polarised, 800 eV cutoff): 22 min on 32 vCPUs (Intel Xeon).", "r²SCAN single point with electric field gradients, with its SCF unconverged (10 atoms, 1,080 k-points, spin-polarised, 800 eV cutoff): 13 min on 16 vCPUs (AMD EPYC).", "Together these used 24 vCPU-hours."]}}